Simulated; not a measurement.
{"material": "amorphous SiO₂/largely crystalline HfO₂ with an oxide layer of 50% B and 50% Ra", "family": "dipole layers between amorphous silica and largely crystalline hafnia", "design": {"dopant": "Ra", "codopant": "B", "share": 50}, "added_cations_1e14_per_cm2": {"B": 3.63, "Ra": 3.63}, "method": "Learned potentials made this structure. NEP89 quenched the two films, and PET-MAD relaxed them, and then, with every mass set to 25 u, melted the middle of the stack at 5000 K, held it at 3200 K for 4.5 ps, cooled it to 1400 K in 9 ps and then to 100 K, and relaxed it. r²SCAN at 500 eV (PAW, Γ point, dipole correction) then relaxed it for up to 12 steps, towards 0.12 eV/Å. Atoms tagged 0 stayed where the potentials put them, and those tagged 2 moved as one body. The undoped stacks' and crystalline oxides' values were calculated beforehand in the DFT code, with the same PAW files. A threshold shift is the vacuum step of a blank, which is the same stack with a layer of HfO₂, less this stack's.", "check_against_measurements": "This method missed its check: for six elements, differences between mean shifts were 0.32 V off, where 0.25 was allowed and predicting no change gives 0.44. That supports a large change's direction, and not its size. The other quantities are unchecked. No measured shift was compared for B. No measured shift was compared for Ra.", "limits": "There is no silicon channel, gate metal or fixed charge, and the layer was put at the interface by hand. The potentials have no explicit long-range electrostatics. PET-MAD's energies favour large dipoles more than r²SCAN's do, so it probably exaggerates differences between layers. The slab's free faces can set its gap. The melt's height is fixed by an assumed volume for each oxide, which the added thickness mostly repeats.", "note": "This is one small glass. Its step scatters from glass to glass by 0.6 to 1.2 V, depending on the layer, so only the mean of many is a prediction. A state's shares are as the DFT code divides it among the atoms, and another division would give other shares.", "zero_of_the_shifts": "The blank only adds HfO₂ to HfO₂, which should shift nothing, yet its vacuum step lies 0.26 ± 0.05 V from that of the stack with no layer, for an unknown cause. So the zero of these shifts is unsure by about that much, and those from the blank were mostly more negative than the measured ones.", "threshold_shift_of_all_cells_V": {"mean": -0.933, "standard_error": 0.08, "cells": 128, "mean_from_the_stack_with_no_layer": -0.669}, "r2SCAN": {"vacuum_step_hafnia_less_silica_eV": -0.295, "slab_gap_eV": 3.661, "highest_filled_state_shares": {"O": 0.92, "Si": 0.0, "Hf": 0.0, "Ra": 0.05, "B": 0.03}, "lowest_empty_state_shares": {"O": 0.7, "Si": 0.25, "Hf": 0.02, "Ra": 0.03, "B": 0.0}, "threshold_shift_V": -1.559, "largest_force_left_eV_per_angstrom": 0.16, "dopants": {"B": {"effective_coordination_number": 3.14, "oxygen_bond_angstrom": 1.398, "share_of_its_oxygens_on_Si": 0.0, "share_of_its_oxygens_on_Hf": 0.64}, "Ra": {"effective_coordination_number": 5.93, "oxygen_bond_angstrom": 2.83, "share_of_its_oxygens_on_Si": 0.17, "share_of_its_oxygens_on_Hf": 0.74}}, "Si_O_Si_bridges": 47, "oxygens_on_one_Si": 2, "O_O_bonds": 0}, "structure_from_the_learned_potentials": {"cell_angstrom": [10.5, 10.5, 29.0], "elements": "O O O O O O O O O O Si O O Si O Si O Si Si Si O O Si O Si Si O O O O O O O O O Si Si Si Si O O O O Si Si Si Si O O O O O O Si O Si Si Si O Si Si O O O Si O O O O O O O Hf O O Hf O O O Hf Hf O Hf O Hf Hf Hf Hf O Hf O O Hf O O O Hf Hf Hf O O O O O O O O O O O O Hf Hf O Hf Hf O O O Hf O O Hf O O O O O Hf O O O O O O Hf O O Hf O O O O Hf O Ra B O Ra O O Ra B B O O B O O Ra O O", "tags": "000000101001100110010111001110000001011111110011010100101011101010111111111211222211112211212122112222211112221211221211111121212122122122112222111111111111111111", "positions_angstrom": [[5.554, 1.892, 6.04], [6.562, 4.452, 5.532], [10.26, 9.547, 7.478], [0.335, 1.472, 8.596], [4.855, 10.169, 7.405], [3.696, 0.195, 5.064], [9.543, 4.695, 11.47], [0.95, 10.071, 5.151], [1.421, 8.564, 12.103], [6.982, 8.707, 7.506], [5.445, 3.518, 6.334], [10.31, 6.712, 12.83], [1.747, 2.238, 13.955], [2.313, 3.588, 5.968], [0.058, 5.784, 7.743], [3.609, 7.058, 9.449], [2.245, 5.907, 12.232], [0.138, 5.9, 6.129], [1.889, 1.726, 8.2], [4.589, 7.99, 12.155], [4.656, 7.613, 8.31], [2.092, 7.102, 8.861], [1.388, 7.181, 12.972], [7.952, 3.747, 9.504], [2.177, 0.62, 5.524], [10.296, 10.442, 8.806], [7.051, 4.35, 11.9], [2.121, 0.678, 11.648], [8.906, 2.248, 11.433], [8.821, 9.131, 5.447], [3.919, 3.954, 5.876], [5.776, 3.847, 7.924], [0.394, 7.495, 5.779], [2.238, 0.575, 7.132], [6.264, 9.827, 5.264], [5.79, 10.435, 11.14], [7.304, 8.705, 5.892], [3.184, 1.724, 10.994], [0.795, 6.142, 9.124], [9.995, 10.468, 12.004], [8.887, 0.169, 9.597], [6.354, 5.773, 9.836], [3.792, 8.024, 10.747], [2.58, 4.845, 10.978], [7.601, 5.665, 5.974], [6.919, 4.729, 8.728], [8.772, 0.66, 11.145], [7.268, 0.376, 11.626], [7.612, 5.646, 7.597], [3.763, 5.544, 10.078], [9.173, 5.46, 5.528], [1.692, 10.322, 14.23], [2.057, 3.175, 7.515], [10.387, 9.056, 5.935], [0.816, 9.752, 9.873], [5.102, 0.3, 5.92], [6.683, 5.882, 11.412], [5.566, 8.991, 8.27], [1.311, 4.828, 9.957], [1.01, 9.992, 11.476], [8.344, 3.69, 11.078], [7.103, 7.134, 5.437], [5.481, 6.583, 12.234], [1.957, 2.213, 5.102], [9.536, 6.317, 11.475], [1.336, 4.87, 5.618], [5.838, 9.669, 9.716], [8.0, 6.819, 11.596], [3.003, 3.327, 11.434], [10.221, 6.872, 10.121], [2.936, 1.673, 9.406], [4.712, 1.164, 11.23], [2.932, 8.903, 15.18], [8.375, 9.529, 20.147], [8.349, 6.763, 20.2], [1.361, 7.096, 22.404], [5.474, 9.314, 12.252], [8.154, 4.328, 19.4], [8.361, 5.73, 23.88], [10.112, 4.431, 23.508], [4.864, 1.847, 22.407], [4.864, 5.728, 23.876], [10.146, 5.43, 19.747], [1.237, 9.515, 20.004], [1.364, 2.833, 18.623], [8.392, 8.068, 18.639], [6.61, 9.68, 23.506], [6.614, 4.434, 23.507], [1.34, 4.253, 20.113], [6.758, 0.267, 19.771], [6.61, 8.207, 22.114], [1.509, 1.263, 16.078], [1.36, 1.845, 22.408], [3.625, 0.116, 16.11], [1.36, 8.536, 23.929], [8.359, 0.478, 23.883], [4.783, 7.799, 18.22], [10.051, 0.151, 19.839], [10.109, 9.682, 23.507], [3.112, 2.957, 22.122], [10.112, 2.957, 22.12], [8.358, 8.537, 23.926], [4.865, 3.287, 23.933], [9.897, 9.303, 18.163], [10.233, 6.808, 18.28], [2.947, 6.65, 18.236], [7.968, 7.337, 16.754], [4.858, 0.478, 23.878], [10.112, 8.207, 22.117], [3.111, 8.208, 22.116], [4.337, 7.899, 16.271], [8.361, 7.095, 22.401], [3.135, 5.263, 19.727], [6.909, 5.388, 15.8], [4.86, 7.096, 22.402], [3.112, 4.431, 23.509], [1.376, 1.583, 20.293], [1.362, 5.726, 23.877], [4.894, 6.811, 20.163], [6.461, 5.342, 19.887], [1.327, 6.799, 20.273], [3.83, 3.095, 14.75], [1.392, 8.078, 18.594], [2.969, 3.859, 18.172], [8.362, 3.288, 23.933], [8.407, 1.595, 20.258], [10.109, 5.678, 21.921], [7.056, 1.32, 18.104], [8.362, 1.845, 22.408], [4.863, 1.045, 20.128], [1.361, 3.285, 23.936], [3.104, 0.429, 21.922], [10.199, 1.452, 18.277], [3.111, 5.68, 21.922], [10.107, 0.429, 21.923], [3.0, 0.209, 19.902], [4.861, 8.536, 23.93], [6.608, 0.43, 21.922], [8.59, 2.687, 18.226], [4.916, 4.202, 19.873], [1.358, 0.477, 23.881], [6.613, 5.679, 21.919], [6.614, 2.958, 22.119], [3.11, 9.683, 23.507], [2.584, 1.042, 18.096], [9.896, 4.967, 15.478], [2.394, 0.317, 16.833], [8.662, 2.688, 16.284], [4.864, 2.327, 16.973], [3.744, 7.99, 13.496], [10.316, 4.058, 18.111], [9.518, 0.168, 15.79], [1.722, 1.1, 14.679], [7.08, 6.288, 16.743], [3.5, 9.05, 19.017], [1.554, 7.411, 14.567], [2.488, 3.296, 14.591], [6.432, 9.024, 18.602], [1.775, 9.401, 16.92], [4.376, 5.594, 14.794], [1.867, 4.428, 14.966], [6.292, 6.22, 17.982]]}, "structure_after_r2SCAN": {"cell_angstrom": [10.5, 10.5, 29.0], "elements": "O O O O O O O O O O Si O O Si O Si O Si Si Si O O Si O Si Si O O O O O O O O O Si Si Si Si O O O O Si Si Si Si O O O O O O Si O Si Si Si O Si Si O O O Si O O O O O O O Hf O O Hf O O O Hf Hf O Hf O Hf Hf Hf Hf O Hf O O Hf O O O Hf Hf Hf O O O O O O O O O O O O Hf Hf O Hf Hf O O O Hf O O Hf O O O O O Hf O O O O O O Hf O O Hf O O O O Hf O Ra B O Ra O O Ra B B O O B O O Ra O O", "tags": "000000101001100110010111001110000001011111110011010100101011101010111111111211222211112211212122112222211112221211221211111121212122122122112222111111111111111111", "positions_angstrom": [[5.554, 1.892, 6.04], [6.562, 4.452, 5.532], [10.26, 9.547, 7.478], [0.335, 1.472, 8.596], [4.855, 10.169, 7.405], [3.696, 0.195, 5.064], [9.548, 4.658, 11.381], [0.95, 10.071, 5.151], [1.436, 8.49, 12.105], [6.982, 8.707, 7.506], [5.445, 3.518, 6.334], [10.235, 6.717, 12.771], [1.068, 1.76, 14.511], [2.313, 3.588, 5.968], [0.058, 5.784, 7.743], [3.633, 7.011, 9.467], [2.181, 5.828, 12.147], [0.138, 5.9, 6.129], [1.889, 1.726, 8.2], [4.61, 7.867, 12.23], [4.656, 7.613, 8.31], [2.113, 7.075, 8.874], [1.323, 7.064, 12.931], [7.947, 3.714, 9.46], [2.177, 0.62, 5.524], [10.296, 10.442, 8.806], [7.065, 4.272, 11.861], [2.053, 0.642, 11.714], [8.907, 2.191, 11.404], [8.821, 9.131, 5.447], [3.919, 3.954, 5.876], [5.776, 3.847, 7.924], [0.394, 7.495, 5.779], [2.238, 0.575, 7.132], [6.264, 9.827, 5.264], [5.752, 10.354, 11.172], [7.304, 8.705, 5.892], [3.135, 1.648, 11.027], [0.811, 6.118, 9.119], [9.947, 10.359, 11.975], [8.875, 0.148, 9.571], [6.319, 5.736, 9.831], [3.833, 7.919, 10.798], [2.551, 4.772, 10.921], [7.601, 5.665, 5.974], [6.919, 4.729, 8.728], [8.75, 0.597, 11.135], [7.231, 0.348, 11.585], [7.612, 5.646, 7.597], [3.753, 5.466, 10.038], [9.173, 5.46, 5.528], [1.604, 9.885, 14.506], [2.057, 3.175, 7.515], [10.387, 9.056, 5.935], [0.82, 9.741, 9.868], [5.102, 0.3, 5.92], [6.68, 5.807, 11.405], [5.566, 8.991, 8.27], [1.306, 4.754, 9.874], [0.979, 9.916, 11.493], [8.361, 3.636, 11.032], [7.103, 7.134, 5.437], [5.493, 6.461, 12.257], [1.957, 2.213, 5.102], [9.51, 6.277, 11.425], [1.336, 4.87, 5.618], [5.811, 9.636, 9.724], [7.974, 6.77, 11.536], [2.975, 3.266, 11.44], [10.229, 6.846, 10.093], [2.899, 1.625, 9.432], [4.65, 1.063, 11.269], [2.942, 8.307, 15.377], [8.182, 8.335, 20.227], [8.151, 5.571, 20.359], [1.157, 5.83, 22.566], [5.492, 9.207, 12.273], [7.912, 3.148, 19.529], [8.156, 4.465, 24.042], [9.907, 3.165, 23.671], [4.659, 0.581, 22.569], [4.659, 4.462, 24.038], [9.922, 4.202, 19.875], [1.064, 8.336, 20.188], [1.179, 1.668, 18.749], [8.194, 6.861, 18.781], [6.405, 8.414, 23.668], [6.409, 3.169, 23.669], [1.134, 3.074, 20.269], [6.526, -0.892, 19.898], [6.405, 6.941, 22.276], [1.452, 0.586, 16.509], [1.156, 0.579, 22.57], [3.588, -0.574, 16.338], [1.155, 7.27, 24.091], [8.155, -0.788, 24.045], [4.568, 6.678, 18.329], [9.861, -1.045, 19.984], [9.905, 8.416, 23.669], [2.908, 1.691, 22.284], [9.907, 1.691, 22.283], [8.154, 7.271, 24.088], [4.66, 2.022, 24.095], [9.792, 8.045, 18.325], [10.036, 5.592, 18.437], [2.755, 5.554, 18.348], [7.801, 6.159, 16.833], [4.653, -0.788, 24.041], [9.907, 6.941, 22.279], [2.907, 6.942, 22.279], [4.14, 7.005, 16.396], [8.156, 5.829, 22.564], [2.907, 4.128, 19.833], [6.408, 4.373, 15.92], [4.656, 5.83, 22.564], [2.908, 3.165, 23.671], [1.15, 0.385, 20.454], [1.157, 4.461, 24.039], [4.666, 5.633, 20.327], [6.241, 4.193, 20.029], [1.147, 5.622, 20.4], [3.336, 2.455, 14.86], [1.2, 6.933, 18.782], [2.661, 2.852, 18.257], [8.158, 2.022, 24.095], [8.219, 0.366, 20.428], [9.904, 4.413, 22.083], [6.724, 0.255, 18.322], [8.157, 0.579, 22.57], [4.673, -0.133, 20.405], [1.156, 2.019, 24.098], [2.899, -0.836, 22.084], [9.981, 0.231, 18.411], [2.907, 4.414, 22.084], [9.902, -0.837, 22.085], [2.824, -0.94, 20.073], [4.656, 7.27, 24.092], [6.404, -0.836, 22.084], [8.366, 1.479, 18.372], [4.708, 3.053, 19.882], [1.154, -0.789, 24.043], [6.408, 4.414, 22.081], [6.409, 1.692, 22.281], [2.905, 8.417, 23.669], [2.602, 0.086, 18.392], [9.59, 3.883, 15.706], [2.359, -0.485, 17.098], [8.339, 1.587, 16.464], [4.797, 1.763, 16.986], [3.795, 7.809, 13.574], [10.085, 2.852, 18.278], [9.65, -1.047, 15.984], [1.476, 0.583, 15.093], [6.798, 5.214, 16.856], [3.305, 7.915, 19.16], [1.514, 7.084, 14.512], [2.03, 2.812, 14.72], [6.221, 7.863, 18.762], [1.685, 8.641, 17.072], [4.09, 4.95, 14.507], [1.554, 4.065, 14.774], [6.144, 5.173, 18.169]]}, "run_times": ["melt and quench of 2 cells with the learned potential PET-MAD, 64 runs (162 atoms): 3,363 to 5,382 s each on 4 vCPUs (AMD EPYC).", "r²SCAN relaxation, 128 runs (162 atoms): 277 to 1,927 s each on 16 vCPUs (AMD EPYC, Intel Xeon).", "HSE06 single point, 4 runs (162 atoms): 402 to 919 s each on 16 vCPUs (AMD EPYC, Intel Xeon)."]}